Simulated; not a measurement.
{"formula": "Na3InSb2", "space_group": "P2_1/c", "property": "Bader charges", "method": {"name": "r²SCAN+rVV10, with Bader's analysis of the density", "program": "our DFT code", "known_error": "In our tests on over 100 crystals, our DFT code's and VASP's mean charges of an element differed by 0.01 e in the median, and by about 0.3 e at most, in perchlorates, where our DFT code's match a calculation with all the electrons."}, "notes": ["Sites are numbered by element in the order of the structure's list, and are given only where an element's atoms differ by 0.05 e or more.", "A Bader charge is not an oxidation state: in a salt it's usually smaller, and in an alloy it also counts how the atoms share the space.", "Our own script averages the atoms' charges, and gives any maximum of the density on a bond between two like atoms of a non-metal or metalloid to those atoms.", "The values leave out spin–orbit coupling.", "The remaining notes are on the crystal's structure and ground state.", "Without spin–orbit coupling, a narrow gap in r²SCAN+rVV10 of a compound of Sb, Te, Hg or Tl can be too wide as well as too narrow.", "With spin–orbit coupling a gap in r²SCAN+rVV10 is usually too narrow, so it needn't be nearer the real one than the gap without."], "caution": "The crystal's structure or ground state is in some doubt; see the notes after the results.", "structure": {"cell": {"a": 10.286, "b": 7.907, "c": 16.587, "beta": 92.92}, "sites": [["Na", "4e", 0.0626, 0.0104, 0.3935], ["Na", "4e", 0.1163, 0.1527, 0.047], ["Na", "4e", 0.1769, 0.5126, 0.3628], ["Na", "4e", 0.3131, 0.0294, 0.6473], ["Na", "4e", 0.3708, 0.1531, 0.2974], ["Na", "4e", 0.4295, 0.5313, 0.6081], ["In", "4e", 0.1399, 0.6471, 0.7079], ["In", "4e", 0.375, 0.6379, 0.9573], ["Sb", "4e", 0.093, 0.2201, 0.2261], ["Sb", "4e", 0.1496, 0.7388, 0.538], ["Sb", "4e", 0.3716, 0.2287, 0.4773], ["Sb", "4e", 0.3803, 0.7428, 0.7908]], "relaxed_in": "r²SCAN+rVV10", "starting_structure": "a measured one from the Crystallography Open Database"}, "values": {"mean_charges_e": {"Na": 0.82, "In": 0.35, "Sb": -1.4}, "charges_of_unlike_sites_e": {"In1": 0.32, "In2": 0.37, "Sb1": -1.4, "Sb2": -1.44, "Sb3": -1.4, "Sb4": -1.35}, "mean_basin_volumes_Å3": {"Na": 10.8, "In": 27.5, "Sb": 54.2}}, "ground_state": {"method": "r²SCAN+rVV10", "program": "our DFT code", "energy_above_hull_meV_per_atom": 0, "magnetic_order": "none"}, "notes_on_the_results": {"notes": ["The remaining notes are on the crystal's structure and ground state.", "The ground state's band edges weren't searched for again with spin–orbit coupling, so its gap with that may be too wide."]}, "run_times": {"this_property": ["Our DFT code, r²SCAN+rVV10 single point with Bader charges (48 atoms, 36 k-points): 74 s on 16 vCPUs (Intel Xeon)."]}}